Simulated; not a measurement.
{"step": "cyclo[CH2CH2CH2CH2CH]* → cyclo[CH2CH2CH2CHCH]* + H*", "face": "Pt(111)", "about": "Part of a network of reactions for the thermal atomic layer deposition of Pt on itself. The slab was cut from the crystal at rev-vdW-DF2's lattice (a = 3.954 Å), and is 6.8 Å thick, with its lowest 50% of atoms held. In rev-vdW-DF2's tests of this slab with Cl, CO and an adatom, a finer k-mesh than the energies' moved an energy of adsorption by up to 0.02 eV (1.5%), a wider cell (where the site was the same) by 0.03 eV (1.7%), and more held layers by 0.04 eV (2.7%), where the percentages are of those energies' mean size.", "method": "Plane-wave PAW DFT in our DFT code. rev-vdW-DF2 made the structures and vibrations, from starts that learned potentials proposed, and r²SCAN+rVV10, optB88-vdW and RPBE are single points on those structures. optB88-vdW is close kin to rev-vdW-DF2, so their agreement shows little, and RPBE has no dispersion, so it binds large fragments too weakly. A star marks what is adsorbed. Each fragment is alone in its cell on a clean face, where a film that grows is crowded and rough. Energies are electronic, with no zero-point energy unless they say so. The slab is Pt76, with its lowest 38 atoms held, in a cell of 1.29 nm² by 25 Å, with a dipole correction. Its k-mesh is 2×2 shifted for structures and 3×3 shifted for energies, which are extrapolated from a Gaussian smearing of 0.2 eV. Each energy had a search for lower electronic states. rev-vdW-DF2's also tested for a magnet, and the other methods have spin only where it found one. Wavenumbers are with the slab held still, so by the reduced mass the stretch of a bond to one of its atoms is too low, by up to about half where that atom is much the lighter. Reactants and products are each at their lowest found, and apart, from runs that aren't among those timed here. Atoms count as bonded within 1.22 times the sum of their covalent radii plus 0.1 Å, and hollows of different stacking aren't told apart.", "search": "The learned potential PET-MAD began 18 scans and 40 guesses with the bonds half made, and refined the lowest, which it also tried at 24 other places. Another learned potential climbed from 32 copies of the lowest tops. DFT tried 3 of the lowest paths, and a lower one may exist. Moves between sites and conformers are taken to be faster than the step. One calculator jumped between all these structures, which is the likely cause of any warning on its trajectory's energy.", "known_errors": ["Against 15 barriers of small molecules on Ru, Rh, Ir and NiAl, derived from measurements (three are those of functionals that match molecular beams, one of them RPBE), the mean absolute error was 0.41 eV (46% of the mean size) in rev-vdW-DF2, 0.50 (55%) in r²SCAN+rVV10, 0.35 (39%) in optB88-vdW and 0.16 (18%) in RPBE. On average rev-vdW-DF2 put the 7 from the gas 0.56 eV (77%) too low, the 5 splittings on the surface 0.29 eV (31%) too low and the 3 recombinations 0.28 eV (22%) too high. In rev-vdW-DF2, 29 differences between them of over 0.2 eV (0.87 on average) were 58% off, and 86% had the right sign. So rev-vdW-DF2 missed our pass mark (0.2 eV and 25%, with differences under 50% off and 85% right in sign). RPBE met it. Trends between faces are barely tested. No measured case had a halogen, a precursor or a large ligand, or was on Mo or a silicide.", "A random 162 steps were searched again on PET-MAD alone, about three times as hard and from another seed. In rev-vdW-DF2 its top was over 0.1 eV lower (about 14% of a typical barrier) in 24, and that much higher in 11. Only 10 of the lower ones were converged saddles that lead to the products, and those were at most 0.5 eV lower.", "As a test of the program alone, VASP made r²SCAN+rVV10 single points on the same structures for 1099 steps of smaller fragments without spin. Its barriers differed from our DFT code's by a mean 0.004 eV (0.6% of their mean size), and by at most 0.03."], "outcome": "The top is a saddle that was converged on DFT's forces, with a negative curvature along its mode. DFT relaxations from its two sides gave the structures before and after it. Those could stop at 0.05 eV/Å, so either may be a shelf and no true minimum.", "top_above_the_reactants_eV": {"rev-vdW-DF2": 0.49, "r²SCAN+rVV10": 0.44, "optB88-vdW": 0.6, "RPBE": 0.62, "range": "0.18 eV, 33% of their mean size (0.16 eV without RPBE)"}, "reaction_energy_eV": {"rev-vdW-DF2": -0.44, "r²SCAN+rVV10": -0.58, "optB88-vdW": -0.32, "RPBE": -0.24, "range": "0.34 eV, 86% of their mean size (0.26 eV without RPBE)", "signs": "agree"}, "rates": {"about": "By transition-state theory, at kT/h over the highest in free energy of the top and the two sides, with no tunnelling, diffusion or count of equivalent paths. Where two fragments meet, a constant is per site, and is to be multiplied by both coverages. The adsorbate's atoms vibrate harmonically on a rigid slab, with imaginary modes and those under 50 cm⁻¹ raised to that, which understates the entropy of what is loosely bound.", "°C": [200, 300, 400], "forward": {"rev-vdW-DF2_zero_point_change_to_the_top_eV": -0.12, "rev-vdW-DF2_prefactor_over_the_top_at_300_°C_per_s": "4.5e+12", "log10_rate_constant_per_s": {"rev-vdW-DF2": [8.6, 9.4, 9.9], "r²SCAN+rVV10": [9.2, 9.8, 10.3], "optB88-vdW": [7.4, 8.4, 9.1], "RPBE": [7.2, 8.2, 8.9], "range": [2.0, 1.6, 1.4], "range_without_RPBE": [1.8, 1.4, 1.2]}}, "backward": {"rev-vdW-DF2_zero_point_change_to_the_top_eV": 0.03, "rev-vdW-DF2_prefactor_over_the_top_at_300_°C_per_s": "2.4e+13", "log10_rate_constant_per_s": {"rev-vdW-DF2": [3.1, 4.9, 6.2], "r²SCAN+rVV10": [2.2, 4.2, 5.6], "optB88-vdW": [3.2, 5.0, 6.3], "RPBE": [3.8, 5.5, 6.7], "range": [1.6, 1.3, 1.1], "range_without_RPBE": [1.0, 0.8, 0.7]}}}, "in_rev-vdW-DF2": {"apart": {"cyclo[CH2CH2CH2CH2CH]*": "C to 1 Pt", "cyclo[CH2CH2CH2CHCH]*": "C to 1 Pt (×2)", "H*": "H to 3 Pt"}, "along_the_path": {"before": {"eV_against_the_top_on_the_structures_mesh": -0.48, "parting_C12–H13_Å": 1.14, "bonded": "C to 1 Pt"}, "top": {"eV_against_the_top_on_the_structures_mesh": 0.0, "parting_C12–H13_Å": 1.5, "bonded": "C to 1 Pt (×2); H to 1 Pt"}, "after": {"eV_against_the_top_on_the_structures_mesh": -0.84, "parting_C12–H13_Å": 2.76, "bonded": "C to 1 Pt (×2); H to 3 Pt"}}, "at_the_top": {"bonds_to_the_slab_Å": {"C1–Pt(s)": [2.1], "C12–Pt(s)": [2.37], "H13–Pt(s)": [1.6]}, "own_bonds_Å": {"C1–C3": 1.54, "C3–C6": 1.53, "C6–C9": 1.53, "C1–C12": 1.52, "C9–C12": 1.54}, "bader_charge_e": 0.25, "bader_charges_e": {"C1": -0.04, "C3": 0.04, "C6": 0.03, "C9": 0.04, "C12": -0.07}, "work_function_eV": {"clean": 5.95, "with_it": 4.96}, "d_band_centre_of_the_bonded_atoms_when_clean_eV": -2.18, "largest_move_of_a_slab_atom_Å": 0.18, "wavenumbers_cm-1": "725i 66 71 101 144 195 276 336 420 547 555 691 811 828 850 887 900 966 998 1024 1037 1087 1132 1154 1182 1203 1248 1259 1286 1294 1400 1406 1420 2090 2738 2897 2916 2955 2963 2993 2994 3001", "structure_Å": "C1 0.00 0.00 2.20; H2 -0.94 0.52 2.45; C3 0.27 -1.26 3.04; H4 -0.20 -1.10 4.03; H5 -0.16 -2.17 2.62; C6 1.79 -1.30 3.20; H7 2.25 -1.74 2.27; H8 2.13 -1.92 4.04; C9 2.18 0.17 3.33; H10 1.98 0.52 4.36; H11 3.24 0.36 3.11; C12 1.20 0.91 2.41; H13 2.28 1.62 1.63; H14 0.90 1.91 2.75; Pt(s) -0.37 -0.42 0.18; Pt(s) 1.84 1.21 0.15"}}, "run_times": ["a search for a fragment's poses with the learned potential PET-MAD (90 atoms): 740 s on 16 vCPUs (Intel Xeon).", "a search for a step's saddles with the learned potential PET-MAD (90 atoms): 859 s on 16 vCPUs (AMD EPYC).", "rev-vdW-DF2 search for a saddle and its ends in our DFT code, with the learned potential PET-MAD choosing the steps (90 atoms): 1,336 s on 16 vCPUs (AMD EPYC).", "rev-vdW-DF2 relaxation of a slab in our DFT code (76 atoms): 85 s on 16 vCPUs (Intel Xeon).", "rev-vdW-DF2 single point on a slab in our DFT code, with a search for lower electronic states, 3 runs (76 to 90 atoms): 26 to 592 s each on 16 vCPUs (AMD EPYC, Intel Xeon).", "r²SCAN+rVV10 single point on a slab in our DFT code, with a search for lower electronic states, 2 runs (76 to 90 atoms): 201 to 470 s each on 16 vCPUs (AMD EPYC).", "optB88-vdW single point on a slab in our DFT code, with a search for lower electronic states, 2 runs (76 to 90 atoms): 106 to 199 s each on 16 vCPUs (AMD EPYC).", "RPBE single point on a slab in our DFT code, with a search for lower electronic states, 2 runs (76 to 90 atoms): 66 to 88 s each on 16 vCPUs (AMD EPYC, Intel Xeon).", "searches for saddles and their ends with a learned potential, and not DFT (90 atoms): 19 s on one shared H100.", "rev-vdW-DF2 force constants of an adsorbate by finite differences in our DFT code, 3 runs (90 atoms): 1,107 to 1,258 s each on 16 vCPUs (Intel Xeon)."]}